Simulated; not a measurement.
{"formula": "Sc2CrH6", "space_group": "Fm-3m", "property": "refractive index and optical absorption", "method": {"name": "r²SCAN by independent particles, moved to HSE06's gap, without excitons, local fields, phonons or spin–orbit coupling", "program": "dft", "known_error": "In our tests on 54 crystals with direct gaps over 1.2 eV, it missed the refractive index measured below the gap by 3% on average, while Abbe numbers were about a quarter too high, and absorption near the edge was often only half the measured."}, "notes": ["The onsets share the error of HSE06's gap. In our tests on eight compounds of Cr, Fe, Co or Ni without moments, HSE06's gap was always wider than the measured one, by 0.5 to 2.3 eV, about as much as it lay above plain r²SCAN's.", "The remaining notes are on the crystal's structure and ground state.", "r²SCAN puts the magnetic metals Cr, Fe and Co too low in energy beside many of their compounds, so this crystal's energy above the hull may be too high."], "caution": "Some of these results are doubtful; see the notes after them.", "structure": {"cell": {"a": 6.539}, "sites": [["Sc", "8c", 0.25, 0.25, 0.25], ["Cr", "4a", 0, 0, 0], ["H", "24e", 0.2563, 0, 0]], "relaxed_in": "r²SCAN", "starting_structure": "a calculated one from the Alexandria database"}, "values": {"refractive_index_at_long_wavelengths": 3.17, "electronic_permittivity": 10.0, "refractive_index_at_589_nm": 3.45, "abbe_number": null, "onset_of_direct_absorption_at_1_per_μm_eV": 1.49, "onset_above_band_gap_eV": 0.05, "onset_of_direct_absorption_at_10_per_μm_eV": 1.63, "direct_absorption_at_589_nm_per_μm": 17, "efficiency_of_an_ideal_solar_cell_0.5_μm_thick_by_direct_absorption_percent": 30.6}, "ground_state": {"method": "r²SCAN", "program": "dft", "energy_above_hull_meV_per_atom": 13, "magnetic_order": "none"}, "notes_on_the_results": {"notes": ["Every transition is moved up by 0.67 eV, which makes the least direct gap 1.49 eV, as in HSE06. The band gap in HSE06 is 1.43 eV, and without phonons nothing is absorbed between the two.", "The transition across r²SCAN's least direct gap, at X, is weak: its Kane energy 2|p|²/m is 0.56 eV, as a mean over polarisations. That is summed over the 2 transitions within about 0.03 eV of the lowest. The first transition at that point whose mean Kane energy is 1 eV or more lies 2.89 eV higher.", "Up to 8 eV, the mean ε₂, smoothed by 0.1 eV, has peaks of 11 at 3.0 eV, 10 at 3.7 eV and 12 at 7.0 eV.", "Light of 589 nm lies above the direct gap, so the index there is the real part of a complex one, which we haven't tested and which can change fast with the wavelength. The index rises by 0.0055 from 656 to 486 nm, for an Abbe number of 445.9, which doesn't count, since the crystal absorbs at or near those wavelengths.", "Sunlight (AM1.5G) offers 31.5 mA/cm² above the band gap of 1.43 eV, of which a film 500 nm thick on a mirror, with no reflection at its front, absorbs 29.3 by direct transitions. With only the radiative loss of a perfect absorber with that gap, a film's efficiency would be 30.6%.", "The remaining notes are on the crystal's structure and ground state.", "At its size, the gap in r²SCAN is typically 20 to 40% too narrow, by our tests, and can be under half the real one."]}, "run_times": {"this_property": ["HSE06 single point with band energies (9 atoms, 6×6×6 k-mesh, bands at 1 k-point): 14 s on 16 vCPUs (Intel Xeon).", "r²SCAN single point with independent-particle optics (9 atoms, 8×8×8 k-mesh, 56 bands, k·p interpolation between the k-points): 13 s on 4 vCPUs (AMD EPYC).", "r²SCAN single point with independent-particle optics (9 atoms, 8×8×8 k-mesh, 1 k-point for the optics, 27 empty bands): 5 s on 4 vCPUs (AMD EPYC).", "Together these used 4.9 vCPU-minutes."]}}